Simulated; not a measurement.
{"formula": "SmAuIn", "space_group": "P-62m", "property": "electric field gradients and quadrupole couplings", "method": {"name": "r²SCAN", "program": "our DFT code", "known_error": "These runs use's own PAW data, which differ from the ground state's."}, "notes": ["The gradients are for atoms at rest. Vzz is the tensor's principal value of largest size. A coupling is the size of eQVzz/h, for the isotope's tabulated quadrupole moment Q (Stone, IAEA, INDC(NDS)-0833, 2021). A site's number counts its element's sites in the structure's order.", "Spin–orbit coupling is left out, which can move the gradients at and beside Au and In. In our tests it moved some heavy elements' by next to nothing, and Bi's in Bi₂Se₃ by over half.", "In our tests on five metals of lanthanides with 4f in the core, each relaxed in both codes, our DFT code's and VASP's gradients at atoms other than the lanthanide and Pt differed by up to a quarter, and small ones and their asymmetries by more.", "Any hyperfine field from the 4f moments of Sm is left out.", "The remaining notes are on the crystal's structure and ground state.", "Sm is calculated as trivalent, with its 4f electrons held in the core, so their moment and levels are left out. Its PAW file is pslibrary's, regenerated with an added f projector that was set by agreement with VASP.", "The ground state's values with spin–orbit coupling are our DFT code's without it, plus the changes that VASP finds in r²SCAN, since our DFT code can't add it with our PAW files that hold 4f electrons in the core."], "caution": "Some of these results are doubtful; see the notes after them.", "values": {"sites": {"Sm": {"Vzz_1e21_V_per_m2": null}, "Au1": {"Vzz_1e21_V_per_m2": 7.78, "asymmetry": 0.0, "Vzz_axis": "along c", "isotope": "197Au", "quadrupole_coupling_size_MHz": 103, "highest_NQR_line_MHz": 51.4}, "Au2": {"Vzz_1e21_V_per_m2": 23.4, "asymmetry": 0.0, "Vzz_axis": "along c", "isotope": "197Au", "quadrupole_coupling_size_MHz": 309, "highest_NQR_line_MHz": 155}, "In": {"Vzz_1e21_V_per_m2": -5.52, "asymmetry": 0.37, "isotope": "115In", "quadrupole_coupling_size_MHz": 103, "highest_NQR_line_MHz": 17.0}}}, "structure": {"cell": {"a": 7.743, "c": 4.096}, "sites": [["Sm", "3f", 0.408, 0, 0], ["Au", "1a", 0, 0, 0], ["Au", "2d", "1/3", "2/3", 0.5], ["In", "3g", 0.745, 0, 0.5]], "relaxed_in": "r²SCAN", "starting_structure": "a measured one from the Crystallography Open Database"}, "ground_state": {"method": "r²SCAN", "program": "our DFT code", "energy_above_hull_meV_per_atom": 0, "magnetic_order_without_4f_moments": "none"}, "notes_on_the_results": {"notes": ["In 10²¹ V/m², Vzz comes out as +4.57 (asymmetry 0.90) at Sm. That isn't given as a value, since the 4f electrons are frozen as a round shell, which leaves out their own gradient.", "At Au1, a coarser mesh of k-points changes the gradient by 10%.", "By Löwdin's projections in our DFT code, Au1's d orbitals hold 9.55 electrons, and dxy + dx²−y² − (dxz + dyz)/2 − dz² is +0.01, with z along the axis of Vzz; Au2's d orbitals hold 9.56 electrons, and dxy + dx²−y² − (dxz + dyz)/2 − dz² is 0.00, with z along the axis of Vzz. These counts move charge from anions to cations, so they compare only between sites with like neighbours, and to about 0.03 electron. A positive imbalance makes Vzz more positive, but uneven p orbitals, which aren't counted, often outweigh it.", "The gradient at Au1 and Au2 is less sure than the known error says. Those of linear gold(I) were 11 to 38% too small, and those of square-planar gold(III) up to 1.9 mm/s off, most of all where the measured one is near zero.", "At In, a coarser mesh of k-points may change the gradient by up to a quarter, or by 0.04 × 10²¹ V/m² where it is small.", "Where the asymmetry is near 1, Vzz's sign and axis say little.", "The remaining notes are on the crystal's structure and ground state.", "Learned potentials relaxed some other structures of this formula and put them higher, and DFT didn't calculate them, so one may still be lower."]}, "run_times": {"this_property": ["Our DFT code, r²SCAN single point with electric field gradients (9 atoms, 2,420 k-points): 2.0 min on 4 vCPUs (Intel Xeon).", "Our DFT code, r²SCAN single point with electric field gradients on a coarser k-mesh as a check (9 atoms, 1,296 k-points): 79 s on 4 vCPUs (Intel Xeon).", "Our DFT code, r²SCAN single point (9 atoms, 588 k-points): 41 s on 4 vCPUs (AMD EPYC).", "Together these used 16 vCPU-minutes."]}}